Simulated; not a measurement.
{"material": "amorphous C₉₀Si₁₀ at 3.235 g/cm³", "family": "covalent amorphous films", "design": {"base": "C", "second": "Si", "second_percent": 10, "third": null, "third_percent": 0, "fourth": null, "fourth_percent": 0, "packing": 102}, "nominal_atomic_percent": {"C": 90.0, "Si": 10.0}, "method": "One cell of this glass, which learned potentials quenched from the melt and DFT then relaxed. One cell's values scatter about the glass's. Springs hindered gas molecules from forming while it was hot, and where there is Si they also hinder any O from bonding to C or H. The density is an input. So fast a quench leaves far more dangling bonds than a real film has, and the composition may really crystallise or unmix. VASP then calculated the cells in r²SCAN+rVV10 at one k-point, without spin. A learned potential proposes how the ions follow a strain or a field, and directions in which it slides are pinned. That can leave one cell's modulus a fifth too high. The moduli are Voigt's averages, an upper bound. Neighbours are counted within 0.4 Å of the sum of their covalent radii but not across four-membered rings, and their means are over the atoms other than hydrogen. The mean bond length averages each kind of bond's median, and leaves out bonds to hydrogen. The formation energy is from the elements' crystals and molecules, with no correction. The electrons' responses are plain r²SCAN's. The spectrum is of independent electrons on a finer mesh, with the empty bands raised by HSE06's shift. The index is at 633 nm, from ε∞ in a finite field, with that spectrum's dispersion.", "check_against_measurements": {"summary": "Against measurements on deposited films, at their measured densities, this method's mean error, and its root-mean-square error in a change, were: Young's modulus 15% high and 31% (9 cases, and 4 with no value); index 31% high and 76% (10 cases, and 7 with no value); dielectric constant κ 4% low and 23% (13 cases, and 1 with no value). Over amorphous materials of all sorts, they were 1% high and 2% for 50 bond lengths, and 1% high and 13% for 53 coordination numbers. The index did no better than predicting no change. No formation energy or thermal conductivity was compared.", "properties": {"Young's modulus": {"bar": "missed, with an error in a change of 31%, against a bar of 22% and 143% for predicting no change", "least_change_taken_as_resolved": "37%"}, "dielectric constant κ": {"bar": "missed, with an error in a change of 23%, against a bar of 15% and 40% for predicting no change", "least_change_taken_as_resolved": "27%"}, "mean bond length": {"bar": "missed, with an error in a change of 2.7% among films, against a bar of 2% and 22% for predicting no change", "least_change_taken_as_resolved": "4%"}, "mean coordination number": {"bar": "missed, with an error in a change of 13% (15% among films), against a bar of 10% and 69% for predicting no change", "least_change_taken_as_resolved": "17%"}}, "failed": {"refractive index": "an error in a change of 76%, against a bar of 3.5% and 18% for predicting no change"}}, "atoms_in_the_cell": {"C": 90, "Si": 10}, "density_g_per_cm3": 3.235, "youngs_modulus_gpa": 598.792, "mean_coordination": 3.82, "mean_bond_length_angstrom": 1.609, "formation_energy_ev_per_atom": 0.642, "pressure_gpa": 12.314, "bulk_modulus_gpa": 332.132, "shear_modulus_gpa": 249.596, "failures": [], "structure_from_the_learned_potential": {"cubic_cell_side_angstrom": 8.875, "positions_angstrom": {"C": [[1.931, 1.838, 4.351], [0.209, 4.97, 1.287], [6.77, 1.161, 5.219], [7.478, 7.601, 5.366], [3.982, 0.762, 0.549], [3.218, 3.878, 5.201], [2.515, 7.465, 4.438], [4.987, 8.253, 6.67], [8.011, 5.756, 1.629], [7.337, 4.027, 6.537], [5.019, 5.68, 0.673], [4.957, 4.206, 0.224], [1.254, 1.287, 3.181], [3.972, 3.205, 0.734], [5.885, 8.596, 7.889], [2.196, 7.589, 1.89], [4.839, 5.841, 4.339], [3.402, 8.253, 2.452], [5.681, 8.394, 1.563], [1.049, 0.709, 0.799], [7.708, 6.321, 6.055], [3.773, 7.343, 8.457], [3.397, 0.77, 1.886], [2.475, 3.867, 6.478], [4.964, 7.451, 2.429], [6.099, 6.16, 8.558], [8.271, 7.168, 1.513], [2.614, 5.967, 4.049], [7.058, 3.17, 8.707], [1.129, 3.707, 6.548], [3.151, 4.804, 7.354], [0.433, 7.184, 0.361], [3.069, 5.279, 2.73], [0.457, 6.688, 4.254], [3.592, 8.248, 4.026], [1.562, 8.206, 0.546], [2.546, 4.991, 8.726], [6.561, 5.307, 6.193], [4.379, 6.883, 7.08], [5.382, 6.024, 2.066], [2.457, 8.031, 8.127], [2.709, 3.654, 2.738], [4.457, 1.539, 2.642], [2.612, 3.656, 0.497], [1.277, 5.559, 4.159], [8.754, 6.323, 7.109], [0.277, 3.5, 1.386], [3.551, 5.447, 5.084], [6.842, 5.388, 2.411], [4.127, 1.94, 8.787], [6.858, 2.479, 4.646], [2.169, 3.379, 4.119], [4.66, 4.405, 7.599], [5.533, 5.675, 7.274], [7.11, 8.063, 1.054], [4.818, 8.491, 0.168], [4.922, 7.42, 3.95], [6.898, 7.488, 8.516], [5.743, 0.9, 2.242], [6.446, 3.943, 2.113], [8.553, 3.085, 0.001], [3.254, 6.053, 6.457], [1.854, 1.471, 1.815], [6.565, 2.973, 7.288], [1.007, 1.548, 5.602], [4.365, 1.897, 7.429], [7.285, 5.329, 3.908], [6.233, 3.72, 0.694], [1.492, 1.027, 6.888], [7.976, 6.441, 4.605], [2.535, 6.184, 1.565], [4.531, 3.05, 5.311], [1.312, 5.742, 0.652], [0.062, 0.494, 3.301], [5.635, 3.53, 4.424], [1.775, 3.099, 1.554], [4.575, 5.226, 2.979], [8.375, 7.24, 8.115], [5.001, 3.082, 6.844], [1.265, 7.704, 5.056], [7.934, 3.312, 5.317], [0.32, 2.768, 5.884], [3.946, 0.647, 6.608], [6.061, 5.034, 4.781], [4.124, 2.985, 2.33], [5.175, 3.828, 2.952], [3.561, 6.135, 0.444], [8.347, 4.119, 4.118], [0.916, 4.306, 4.145], [2.599, 0.312, 7.183]], "Si": [[0.241, 1.384, 8.214], [7.59, 0.838, 1.906], [3.798, 1.261, 4.709], [5.941, 8.393, 5.104], [7.865, 2.944, 2.743], [8.6, 0.224, 5.083], [1.633, 6.975, 6.736], [7.009, 1.162, 7.163], [8.783, 4.474, 7.617], [0.568, 7.72, 2.766]]}}, "structure_relaxed_by_dft": {"cubic_cell_side_angstrom": 8.875, "positions_angstrom": {"C": [[1.95, 1.823, 4.364], [0.176, 4.937, 1.294], [6.772, 1.158, 5.208], [7.495, 7.618, 5.393], [3.953, 0.764, 0.517], [3.225, 3.869, 5.204], [2.536, 7.451, 4.384], [4.968, 8.258, 6.679], [8.003, 5.734, 1.658], [7.346, 4.032, 6.534], [5.005, 5.681, 0.677], [4.947, 4.216, 0.219], [1.3, 1.256, 3.177], [3.956, 3.237, 0.728], [5.875, 8.596, 7.89], [2.184, 7.592, 1.916], [4.843, 5.842, 4.344], [3.429, 8.242, 2.459], [5.707, 8.419, 1.585], [0.943, 0.701, 0.828], [7.728, 6.313, 6.051], [3.76, 7.346, 8.486], [3.379, 0.756, 1.848], [2.487, 3.841, 6.49], [4.956, 7.469, 2.428], [6.053, 6.205, 8.548], [8.25, 7.146, 1.526], [2.617, 5.965, 4.028], [7.044, 3.15, 8.708], [1.145, 3.676, 6.557], [3.145, 4.815, 7.351], [0.434, 7.135, 0.394], [3.068, 5.265, 2.736], [0.457, 6.691, 4.245], [3.648, 8.27, 4.038], [1.527, 8.189, 0.572], [2.528, 5.008, 8.724], [6.569, 5.321, 6.2], [4.372, 6.891, 7.093], [5.38, 6.031, 2.068], [2.434, 8.03, 8.169], [2.709, 3.644, 2.74], [4.512, 1.547, 2.459], [2.6, 3.663, 0.495], [1.278, 5.556, 4.154], [8.789, 6.333, 7.088], [0.259, 3.456, 1.407], [3.557, 5.455, 5.091], [6.828, 5.38, 2.43], [4.102, 1.969, 8.777], [6.863, 2.489, 4.586], [2.168, 3.37, 4.113], [4.663, 4.411, 7.598], [5.524, 5.684, 7.264], [7.107, 8.064, 1.051], [4.818, 8.507, 0.179], [4.948, 7.424, 3.963], [6.882, 7.506, 8.518], [5.774, 0.89, 2.282], [6.437, 3.941, 2.123], [8.547, 3.092, 0.01], [3.258, 6.058, 6.461], [1.862, 1.468, 1.805], [6.565, 2.982, 7.277], [1.028, 1.533, 5.584], [4.369, 1.908, 7.438], [7.289, 5.335, 3.913], [6.227, 3.73, 0.694], [1.487, 1.0, 6.871], [7.986, 6.442, 4.62], [2.52, 6.18, 1.587], [4.543, 3.049, 5.308], [1.299, 5.732, 0.679], [0.054, 0.564, 3.297], [5.639, 3.528, 4.421], [1.778, 3.09, 1.569], [4.573, 5.227, 2.982], [8.372, 7.199, 8.133], [5.016, 3.096, 6.844], [1.303, 7.708, 4.999], [7.928, 3.325, 5.305], [0.304, 2.751, 5.905], [3.93, 0.632, 6.643], [6.064, 5.037, 4.79], [4.126, 2.985, 2.327], [5.173, 3.828, 2.957], [3.543, 6.129, 0.461], [8.348, 4.12, 4.1], [0.922, 4.306, 4.151], [2.591, 0.3, 7.213]], "Si": [[0.255, 1.42, 8.151], [7.857, 0.815, 1.695], [3.753, 1.223, 4.827], [5.95, 8.393, 5.121], [7.793, 2.906, 2.794], [8.555, 0.26, 5.084], [1.664, 7.034, 6.723], [6.99, 1.165, 7.143], [8.816, 4.466, 7.613], [0.535, 7.746, 2.781]]}}, "run_times": ["melt and quenches on learned NEPs in LAMMPS, and an anneal on PET-MAD-S 1.6, 6 runs (100 atoms): 3,224 to 4,049 s each on 4 vCPUs (AMD EPYC, Intel Xeon).", "r²SCAN+rVV10 relaxation in VASP, 5 runs (100 atoms): 228 to 372 s each on 16 vCPUs (AMD EPYC, Intel Xeon).", "r²SCAN response to a field in VASP, with no result: 31 s on 16 vCPUs (AMD EPYC).", "r²SCAN+rVV10 elastic constants in VASP, 5 runs (100 atoms): 428 to 635 s each on 16 vCPUs (AMD EPYC, Intel Xeon).", "HSE06 levels in VASP, 3 runs (100 atoms): 41 to 75 s each on 16 vCPUs (AMD EPYC, Intel Xeon).", "r²SCAN optical spectrum in VASP, 3 runs (100 atoms): 225 to 253 s each on 16 vCPUs (AMD EPYC).", "r²SCAN response to a field in VASP, 2 runs (100 atoms): 766 to 871 s each on 16 vCPUs (AMD EPYC, Intel Xeon).", "r²SCAN+rVV10 force constants in VASP, with no result: 447 s on 16 vCPUs (AMD EPYC).", "r²SCAN+rVV10 force constants in VASP (100 atoms): 475 s on 16 vCPUs (AMD EPYC)."]}